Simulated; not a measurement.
{"guest": "P", "face": "RuAl(100)", "about": "P on the face and between the atoms under it. That bears on whether it gathers at the face of a growing film of RuAl, or is buried in it. The face was cut from the crystal with a = 2.99 Å, with Al outermost.", "coverage": "1 P atom in the cell, or 1.4 on each nm²", "method": "Plane-wave PAW DFT in VASP 6.6.1, with its usual datasets at 450 eV. rev-vdW-DF2 made the structures, from the proposals of the learned potential PET-MAD. RPBE, BEEF-vdW and r²SCAN+rVV10 are single points on those, with all lengths scaled to each one's own lattice. The face is an ideal one, in a small cell with no other defect, and energies are electronic unless they say otherwise. The slab is Al40Ru32, 11.8 Å thick with its lowest 24 atoms held, in a cell of 0.72 nm² by 25.5 Å. Its k-mesh is 3×3 for structures and 4×4 shifted for energies, which are extrapolated from a Gaussian smearing of 0.2 eV, and have a dipole correction. The slab's runs have no spin, and each state was tested for a magnet from one start in rev-vdW-DF2. Against rev-vdW-DF2's, lengths are +1.0% in RPBE, +0.6% in BEEF-vdW, -0.4% in r²SCAN+rVV10. A depth is measured from the surface that a ball of radius 4 Å traces as it rolls over the film's nuclei. An atom is on the face where that is negative, shallow down to 2.15 Å, and deep from there to 4.3 Å.", "search": "PET-MAD relaxed 48 starts of the atom, on the face and under it, and found 6 minima that leave the other atoms on their sites. DFT relaxed the lowest few of each zone. A zone's state is the lowest that ended there. Any structure in which whole planes of the film had slid was set aside, even if lower, since these values are for the unfaulted film. PET-MAD then tried 47 bands between near minima, and 48 pushes of the atom. A top is the highest saddle that DFT converged on the lowest route that was found between two states, and was followed down on both sides. A route may begin at any site on the face whose depth is less than −0.8 Å, since moves along the face are taken to be easier. A lower state or route may exist, and a hop this near the face needn't have the bulk's barrier. Last, as a test, each buried state with a film atom over 0.6 Å off its clean site was shaken at random, by about 0.08 Å an atom, and relaxed again. One such shake can miss an unstable state.", "known_errors": ["Our check against measurements, mostly quoted ones, had only lone atoms in pure metals, with no halogen and only two on a lattice site. It added the interstitials' zero-point energies. For the deepest H's energy against the enthalpy of solution in the bulk, in 14 cases (H), rev-vdW-DF2 was off by a mean 0.11 eV (24% of their mean size), and by 21% in the changes between them, which met our mark. The first figure is 42% in RPBE, 52% in BEEF-vdW and 23% in r²SCAN+rVV10. For the face's state against the deepest, beside the enthalpy of segregation, in 15 cases (C, S, Si and H), rev-vdW-DF2 was off by a mean 0.29 eV (23% of their mean size), and by 56% in the changes between them, which missed our mark. The first figure is 25% in RPBE, 25% in BEEF-vdW and 30% in r²SCAN+rVV10. Those on a lattice site were off by 0.70 eV (50%) and 0.75 eV (79%), against measurements that we had marked beforehand as weak.", "For the barriers against measured ones, most of which are of diffusion in the bulk and were set beside the inner hop's, in 15 cases (C, H, N and O), rev-vdW-DF2 was off by a mean 0.24 eV (18% of their mean size), and by 34% in the changes between them, which missed our mark. The first figure is 17% in RPBE, 19% in BEEF-vdW and 19% in r²SCAN+rVV10.", "In random samples, the differences between a case's states and tops moved by a mean 0.01 eV (1% of their mean size) and at most 0.10 eV, in 174 cases, with two more k-points each way in rev-vdW-DF2. Lone atoms' formation energies then moved by a mean 0.01 eV (1% of their mean size) and at most 0.14 eV, in 171 cases. The Bader charges' grid wasn't tested.", "Our DFT code, a second code with its own datasets, differed on the energies between states and tops by a mean 0.02 eV (1% of their mean size) and at most 0.14 eV, in 122 cases, and in r²SCAN+rVV10 by a mean 0.02 eV (1% of their mean size) and at most 0.15 eV, in 122 cases. It didn't repeat the formation energies.", "On lattice sites, a larger slab moved those differences in rev-vdW-DF2 by a mean 0.11 eV (13% of their mean size) and at most 0.53 eV, in 18 cases, and the formation energies by a mean 0.09 eV (5% of their mean size) and at most 0.59 eV, in 20 cases.", "Between the atoms, a larger slab moved those differences in rev-vdW-DF2 by a mean 0.08 eV (4% of their mean size) and at most 0.37 eV, in 9 cases, and the formation energies by a mean 0.05 eV (4% of their mean size) and at most 0.20 eV, in 9 cases.", "With three times the starts, on the same potential, 1 of 119 states and 1 of 15 tops were new or over 0.05 eV lower."], "states": {"on the face": {"formation_energy_eV": {"from": "PH3 less 3/2 H2, in the gas", "rev-vdW-DF2": -1.42, "RPBE": -1.06, "BEEF-vdW": -1.37, "r²SCAN+rVV10": -1.39, "range": "0.36 eV, 27% of their mean size", "signs": "agree"}, "in_rev-vdW-DF2": {"depth_Å": -1.95, "height_over_the_clean_face's_outermost_atoms_Å": 1.45, "nearest_neighbours_Å": {"Al": [2.49, 2.49, 2.49, 2.49], "Ru": [2.79]}, "bader_charge_e": -1.7, "largest_move_of_a_film_atom_Å": 0.09, "strain_energy_of_the_film_without_its_guests_on_the_structures_mesh_eV": 0.16, "wavenumbers_cm-1": "188 193 257", "it_and_its_neighbours_Å": "P 0.00 0.00 1.45; Al -2.08 0.00 0.08; Al 0.00 2.08 0.08; Al 0.00 -2.08 0.08; Al 2.08 0.00 0.08; Ru 0.00 0.00 -1.35"}}, "shallow": "No minimum was found that leaves the other atoms on their sites. DFT's starts there ended 2 with one of the film's atoms moved by over 1.5 Å. The lowest structure at that depth, with one of the film's atoms moved by over 1.5 Å, lies +1.16 eV from the state on the face, in rev-vdW-DF2 on the structures' mesh.", "deep": {"formation_energy_eV": {"from": "PH3 less 3/2 H2, in the gas", "rev-vdW-DF2": 2.62, "RPBE": 2.89, "BEEF-vdW": 2.7, "r²SCAN+rVV10": 2.86, "range": "0.27 eV, 10% of their mean size", "signs": "agree"}, "energy_over_that_on_the_face_eV": {"rev-vdW-DF2": 4.05, "RPBE": 3.94, "BEEF-vdW": 4.07, "r²SCAN+rVV10": 4.24, "range": "0.30 eV, 7% of their mean size", "signs": "agree"}, "in_rev-vdW-DF2": {"depth_Å": 4.26, "height_over_the_clean_face's_outermost_atoms_Å": -4.16, "nearest_neighbours_Å": {"Al": [2.15, 2.15], "Ru": [2.19, 2.19, 2.19, 2.19]}, "bader_charge_e": -0.87, "largest_move_of_a_film_atom_Å": 0.81, "strain_energy_of_the_film_without_its_guests_on_the_structures_mesh_eV": 3.7, "wavenumbers_cm-1": "462 464 501", "it_and_its_neighbours_Å": "P 0.00 0.00 -4.16; Al -0.01 0.00 -2.01; Al 0.00 0.00 -6.31; Ru 2.19 0.00 -4.14; Ru 0.00 2.19 -4.14; Ru -2.19 0.00 -4.14; Ru 0.00 -2.19 -4.14"}}}, "barriers": {"rates": "By transition-state theory for one atom, at kT/h over the highest in free energy of the top and the two states, with no tunnelling or count of equivalent paths. Only that atom vibrates, harmonically and as in rev-vdW-DF2, with modes under 50 cm⁻¹ raised to that. At a top it has the two modes across its own motion.", "°C": [200, 300, 400], "from the face to the deep state": {"route": "PET-MAD's route has 8 saddles, of which DFT tried the highest 3. DFT tried the tops of 2 routes.", "inward": {"barrier_eV": {"rev-vdW-DF2": 4.12, "RPBE": 4.02, "BEEF-vdW": 4.14, "r²SCAN+rVV10": 4.39, "range": "0.37 eV, 9% of their mean size"}, "rev-vdW-DF2_zero_point_change_to_the_top_eV": 0.02, "rev-vdW-DF2_prefactor_at_300_°C_per_s": "1.7e+12", "log10_rate_constant_per_s": {"rev-vdW-DF2": [-31.8, -24.1, -18.7], "RPBE": [-30.8, -23.3, -18.0], "BEEF-vdW": [-32.1, -24.4, -19.0], "r²SCAN+rVV10": [-34.7, -26.5, -20.8], "range": [3.9, 3.2, 2.8]}}, "outward": {"no_single_barrier_or_rate": "On PET-MAD the route passes a minimum 2.6 eV under this state, at a depth of 0.0 Å, from which it has to climb 1.0 eV. If it is that deep, it would hold the atom, and the top's height wouldn't give the time that this way takes.", "top_over_this_state_eV": {"rev-vdW-DF2": 0.07, "RPBE": 0.08, "BEEF-vdW": 0.07, "r²SCAN+rVV10": 0.14, "range": "0.07 eV, of values near zero"}}, "top_in_rev-vdW-DF2": {"depth_Å": 4.05, "height_over_the_clean_face's_outermost_atoms_Å": -3.97, "nearest_neighbours_Å": {"Ru": [2.14, 2.2, 2.2, 2.3], "Al": [2.14, 2.23]}, "bader_charge_e": -0.81, "largest_move_of_a_film_atom_Å": 1.01, "strain_energy_of_the_film_without_its_guests_on_the_structures_mesh_eV": 4.03, "wavenumbers_cm-1": "442 501", "it_and_its_neighbours_Å": "P 0.00 0.00 -3.97; Ru 2.12 0.01 -4.26; Al -0.73 0.02 -1.96; Ru -0.23 -2.17 -4.20; Ru -0.22 2.18 -4.20; Al -0.23 0.01 -6.19; Ru -2.29 0.01 -4.16"}, "minima_on_its_two_sides_in_rev-vdW-DF2": {"outer": {"is": "with one of the film's atoms moved by over 1.5 Å", "depth_Å": 2.98, "eV_against_the_top_on_the_structures_mesh": -1.5}, "inner": {"is": "deep", "depth_Å": 4.25, "eV_against_the_top_on_the_structures_mesh": -0.08}}}}, "doubts": ["Some of these results are doubtful; see the notes after them."], "notes_on_the_results": {"doubts": ["The deep state isn't the lowest that was found. A structure with one of the film's atoms moved by over 1.5 Å lies 1.42 eV lower, in rev-vdW-DF2 on the structures' mesh, and such structures weren't sought for themselves."]}, "run_times": ["rev-vdW-DF2 single points on a crystal at several volumes in VASP (2 atoms): 379 s on 16 vCPUs (AMD EPYC).", "RPBE single points on a crystal at several volumes in VASP (2 atoms): 29 s on 16 vCPUs (AMD EPYC).", "BEEF-vdW single points on a crystal at several volumes in VASP (2 atoms): 378 s on 16 vCPUs (AMD EPYC).", "r²SCAN+rVV10 single points on a crystal at several volumes in VASP (2 atoms): 96 s on 16 vCPUs (AMD EPYC).", "a search with the learned potential PET-MAD, 5 runs (72 to 73 atoms): 26 to 2,090 s each on 16 vCPUs (AMD EPYC, Intel Xeon).", "rev-vdW-DF2 relaxation of a slab in VASP, with the learned potential PET-MAD choosing the steps, 9 runs (72 to 73 atoms): 421 to 3,823 s each on 16 vCPUs (AMD EPYC, Intel Xeon).", "rev-vdW-DF2 single point on a slab in VASP, with Bader's charges by critic2, 5 runs (72 to 73 atoms): 691 to 938 s each on 16 vCPUs (AMD EPYC).", "RPBE, BEEF-vdW and r²SCAN+rVV10 single points on a slab in VASP, 4 runs (72 to 73 atoms): 2,734 to 4,010 s each on 16 vCPUs (AMD EPYC, Intel Xeon).", "rev-vdW-DF2 test for spin in VASP (72 atoms): 2,073 s on 16 vCPUs (AMD EPYC).", "rev-vdW-DF2 test for spin, force constants of a guest, and single point without it in VASP, 3 runs (73 atoms): 2,700 to 3,839 s each on 16 vCPUs (AMD EPYC).", "rev-vdW-DF2 search for a saddle in VASP, with the learned potential PET-MAD choosing the steps, 5 runs (73 atoms): 1,117 to 3,083 s each on 16 vCPUs (AMD EPYC, Intel Xeon).", "rev-vdW-DF2 relaxations from a saddle's two sides in VASP, with the learned potential PET-MAD choosing the steps (73 atoms): 2,244 s on 16 vCPUs (Intel Xeon).", "rev-vdW-DF2 relaxation of a molecule, and its single points in four functionals, in VASP, 2 runs (2 to 4 atoms): 132 to 197 s each on 16 vCPUs (AMD EPYC)."]}